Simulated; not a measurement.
{"formula": "Pd2Au3Zn4", "space_group": "C2/m", "property": "plasma frequency and Fermi velocity", "method": {"name": "r²SCAN", "program": "The DFT code and BoltzTraP2 26.3.1", "known_error": "In our tests on 28 metals, its plasma frequencies missed the measured ones by 13% in the median and were mostly too high, most of all in the magnets Fe and FeSn, at 1.7 and 2.6 times the measured."}, "notes": ["BoltzTraP2 interpolated the bands from 1139 irreducible k-points. The sums over the Fermi surface are at 300 K, without spin–orbit coupling. The plasma frequency is Drude's, unscreened. All electrons are taken to have one mean free path λ, which isn't calculated. Correlations that make electrons heavier are left out."], "values": {"plasma_frequency_eV": 7.15, "rms_fermi_velocity_1e5_m_per_s": 11.6, "resistivity_times_mean_free_path_1e-16_ohm_m2": 11.5, "lowest_plasma_frequency_eV": 6.15, "highest_plasma_frequency_eV": 8.18, "resistivity_times_mean_free_path_along_best_axis_1e-16_ohm_m2": 9.0, "resistivity_times_mean_free_path_along_worst_axis_1e-16_ohm_m2": 14.7}, "structure": {"cell": {"a": 8.265, "b": 4.02, "c": 8.337, "beta": 100.81}, "sites": [["Pd", "4i", 0.3354, 0, 0.7899], ["Au", "2a", 0, 0, 0], ["Au", "4i", 0.3341, 0, 0.4247], ["Zn", "4i", 0.0071, 0, 0.3318], ["Zn", "4i", 0.3335, 0, 0.1084]], "relaxed_in": "r²SCAN", "starting_structure": "a calculated one from the Alexandria database"}, "ground_state": {"method": "r²SCAN", "program": "dft", "energy_above_hull_meV_per_atom": 7, "magnetic_order": "none"}, "notes_on_the_results": {"notes": ["The plasma frequency is 8.18 eV at 9° from a, 6.99 along b and 6.15 at 9° from the normal to the ab plane, with a root mean square of 7.15. On their own k-mesh, these sums have 0.22 states per eV and atom at the Fermi level.", "The resistivity times λ is 9.00 × 10⁻¹⁶ Ω m² at 10° from a, 12.2 along b and 14.7 at 10° from the normal to the ab plane, with a harmonic mean of 11.5."]}, "run_times": {"this_property": ["r²SCAN single point with band energies, 5 runs (9 atoms, 300 k-points): from 14 s (bands at 164 k-points) to 26 s (bands at 1,139 k-points) on 16 vCPUs (AMD EPYC), summing to 94 s.", "BoltzTraP2, band interpolation and Boltzmann transport, 3 runs (9 atoms, 5 bands): from 7 s (164 irreducible k-points) to 11 s (414 irreducible k-points) on 4 vCPUs (AMD EPYC), summing to 27 s.", "Together these used 27 vCPU-minutes."]}}